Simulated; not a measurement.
{"step": "cyclo[C(CCH)CCHCHCH]* → cyclo[C(CC)CCHCHCH]* + H*", "face": "CoAl(110)", "about": "Part of a network of reactions for the thermal atomic layer deposition of CoAl on itself. The slab was cut from the crystal at rev-vdW-DF2's lattice (a = 2.839 Å), and is 6.2 Å thick, with its lowest 50% of atoms held and Al and Co outermost. It's the face that NiAl and RhAl have lowest in rev-vdW-DF2, and its surface energy is 5% above that of CoAl's own lowest, (210), at the middle of the film's range of chemical potentials. In rev-vdW-DF2's tests of this slab with Cl, CO and an adatom, a finer k-mesh than the energies' moved an energy of adsorption by up to 0.02 eV (0.8%), a wider cell (where the site was the same) by 0.006 eV (0.3%), and more held layers by 0.04 eV (1.9%), where the percentages are of those energies' mean size. The clean slab has no moment in rev-vdW-DF2, but r²SCAN+rVV10 has a magnetic state that is 41 meV an atom lower, which isn't used.", "method": "Plane-wave PAW DFT in our DFT code. rev-vdW-DF2 made the structures and vibrations, from starts that learned potentials proposed, and r²SCAN+rVV10, optB88-vdW and RPBE are single points on those structures. optB88-vdW is close kin to rev-vdW-DF2, so their agreement shows little, and RPBE has no dispersion, so it binds large fragments too weakly. A star marks what is adsorbed. Each fragment is alone in its cell on a clean face, where a film that grows is crowded and rough. Energies are electronic, with no zero-point energy unless they say so. The slab is Al32Co32, with its lowest 32 atoms held, in a cell of 0.91 nm² by 22.5 Å, with a dipole correction. Its k-mesh is 2×2 shifted for structures and 3×3 shifted for energies, which are extrapolated from a Gaussian smearing of 0.2 eV. Each energy had a search for lower electronic states. rev-vdW-DF2's also tested for a magnet, and the other methods have spin only where it found one. Wavenumbers are with the slab held still, so by the reduced mass the stretch of a bond to one of its atoms is too low, by up to about half where that atom is much the lighter. Reactants and products are each at their lowest found, and apart, from runs that aren't among those timed here. Atoms count as bonded within 1.22 times the sum of their covalent radii plus 0.1 Å, and hollows of different stacking aren't told apart.", "search": "The learned potential PET-MAD began 18 scans and 40 guesses with the bonds half made, and refined the lowest, which it also tried at 24 other places. Another learned potential climbed from 32 copies of the lowest tops. DFT tried 3 of the lowest paths, and a lower one may exist. Moves between sites and conformers are taken to be faster than the step. One calculator jumped between all these structures, which is the likely cause of any warning on its trajectory's energy.", "known_errors": ["Against 15 barriers of small molecules on Ru, Rh, Ir and NiAl, derived from measurements (three are those of functionals that match molecular beams, one of them RPBE), the mean absolute error was 0.41 eV (46% of the mean size) in rev-vdW-DF2, 0.50 (55%) in r²SCAN+rVV10, 0.35 (39%) in optB88-vdW and 0.16 (18%) in RPBE. On average rev-vdW-DF2 put the 7 from the gas 0.56 eV (77%) too low, the 5 splittings on the surface 0.29 eV (31%) too low and the 3 recombinations 0.28 eV (22%) too high. In rev-vdW-DF2, 29 differences between them of over 0.2 eV (0.87 on average) were 58% off, and 86% had the right sign. So rev-vdW-DF2 missed our pass mark (0.2 eV and 25%, with differences under 50% off and 85% right in sign). RPBE met it. Trends between faces are barely tested. No measured case had a halogen, a precursor or a large ligand, or was on Mo or a silicide.", "A random 162 steps were searched again on PET-MAD alone, about three times as hard and from another seed. In rev-vdW-DF2 its top was over 0.1 eV lower (about 14% of a typical barrier) in 24, and that much higher in 11. Only 10 of the lower ones were converged saddles that lead to the products, and those were at most 0.5 eV lower.", "As a test of the program alone, VASP made r²SCAN+rVV10 single points on the same structures for 1099 steps of smaller fragments without spin. Its barriers differed from our DFT code's by a mean 0.004 eV (0.6% of their mean size), and by at most 0.03."], "outcome": "The top is a saddle that was converged on DFT's forces, with a negative curvature along its mode. DFT relaxations from its two sides gave the structures before and after it. Those could stop at 0.05 eV/Å, so either may be a shelf and no true minimum.", "top_above_the_reactants_eV": {"rev-vdW-DF2": 1.06, "r²SCAN+rVV10": 1.08, "optB88-vdW": 1.08, "RPBE": 1.13, "range": "0.07 eV, 6% of their mean size (0.02 eV without RPBE)"}, "reaction_energy_eV": {"rev-vdW-DF2": 0.17, "r²SCAN+rVV10": 0.13, "optB88-vdW": 0.18, "RPBE": 0.23, "range": "0.10 eV, 56% of their mean size (0.05 eV without RPBE)", "signs": "agree"}, "rates": {"about": "By transition-state theory, at kT/h over the highest in free energy of the top and the two sides, with no tunnelling, diffusion or count of equivalent paths. Where two fragments meet, a constant is per site, and is to be multiplied by both coverages. The adsorbate's atoms vibrate harmonically on a rigid slab, with imaginary modes and those under 50 cm⁻¹ raised to that, which understates the entropy of what is loosely bound.", "°C": [200, 300, 400], "forward": {"rev-vdW-DF2_zero_point_change_to_the_top_eV": -0.15, "rev-vdW-DF2_prefactor_over_the_top_at_300_°C_per_s": "1.5e+13", "log10_rate_constant_per_s": {"rev-vdW-DF2": [3.4, 5.2, 6.5], "r²SCAN+rVV10": [3.2, 5.0, 6.3], "optB88-vdW": [3.2, 5.0, 6.3], "RPBE": [2.7, 4.6, 6.0], "range": [0.7, 0.6, 0.5], "range_without_RPBE": [0.2, 0.2, 0.2]}}, "backward": {"rev-vdW-DF2_zero_point_change_to_the_top_eV": -0.02, "rev-vdW-DF2_prefactor_over_the_top_at_300_°C_per_s": "9.4e+12", "log10_rate_constant_per_s": {"rev-vdW-DF2": [3.6, 5.3, 6.5], "r²SCAN+rVV10": [3.0, 4.8, 6.0], "optB88-vdW": [3.5, 5.2, 6.4], "RPBE": [3.6, 5.3, 6.5], "range": [0.6, 0.5, 0.5], "range_without_RPBE": [0.6, 0.5, 0.5]}}}, "in_rev-vdW-DF2": {"apart": {"cyclo[C(CCH)CCHCHCH]*": "C to 1 Al and 2 Co (×3); C to 1 Al; C to 1 Co", "cyclo[C(CC)CCHCHCH]*": "C to 1 Al and 2 Co; C to 1 Al and 1 Co (×2); C to 1 Al; C to 1 Co", "H*": "H to 2 Co"}, "along_the_path": {"before": {"eV_against_the_top_on_the_structures_mesh": -0.54, "parting_C1–H2_Å": 1.1, "bonded": "C to 1 Al and 2 Co; C to 2 Al and 1 Co; C to 1 Al; C to 1 Al and 1 Co; C to 1 Co"}, "top": {"eV_against_the_top_on_the_structures_mesh": 0.0, "parting_C1–H2_Å": 1.56, "bonded": "C to 1 Al and 2 Co; H to 1 Co; C to 1 Al and 1 Co (×2); C to 1 Al; C to 1 Co"}, "after": {"eV_against_the_top_on_the_structures_mesh": -0.74, "parting_C1–H2_Å": 2.93, "bonded": "C to 1 Al and 2 Co; H to 1 Al and 2 Co; C to 1 Al and 1 Co (×2); C to 1 Al; C to 1 Co"}}, "at_the_top": {"bonds_to_the_slab_Å": {"C1–Co(s)": [1.83, 2.01], "C1–Al(s)": [2.09], "H2–Co(s)": [1.54], "C3–Co(s)": [2.09], "C3–Al(s)": [2.36], "C4–Al(s)": [2.32], "C5–Co(s)": [1.93], "C5–Al(s)": [2.19], "C6–Co(s)": [2.18]}, "own_bonds_Å": {"C1–C3": 1.3, "C3–C4": 1.44, "C4–C5": 1.46, "C5–C6": 1.47, "C6–C8": 1.45, "C4–C10": 1.44, "C8–C10": 1.38}, "bader_charge_e": -1.83, "bader_charges_e": {"C1": -0.62, "C3": -0.42, "C4": -0.12, "C5": -0.5, "C6": -0.16, "C8": -0.05, "C10": -0.04}, "work_function_eV": {"clean": 5.0, "with_it": 4.63}, "d_band_centre_of_the_bonded_atoms_when_clean_eV": -0.72, "largest_move_of_a_slab_atom_Å": 0.24, "wavenumbers_cm-1": "842i 96 155 194 209 249 311 333 373 423 485 501 565 602 633 655 739 800 865 905 1025 1030 1068 1139 1190 1247 1350 1431 1718 1781 3036 3111 3132", "structure_Å": "C1 0.00 0.00 1.15; H2 -0.09 -1.51 1.53; C3 0.24 1.21 1.56; C4 0.06 2.55 2.06; C5 -0.92 3.45 1.45; C6 -0.61 4.77 2.02; H7 -1.39 5.49 2.27; C8 0.51 4.62 2.92; H9 0.93 5.42 3.53; C10 0.91 3.30 2.94; H11 1.74 2.88 3.51; Al(s) -1.38 0.91 -0.14; Co(s) -0.30 -1.40 0.01; Co(s) 1.33 0.74 -0.15; Al(s) 0.53 3.09 -0.15; Co(s) -2.02 3.23 -0.12; Co(s) -0.42 5.39 -0.06"}}, "run_times": ["a search for a fragment's poses with the learned potential PET-MAD (75 atoms): 484 s on 16 vCPUs (Intel Xeon).", "a search for a step's saddles with the learned potential PET-MAD (75 atoms): 531 s on 16 vCPUs (Intel Xeon).", "rev-vdW-DF2 search for a saddle and its ends in our DFT code, with the learned potential PET-MAD choosing the steps, 2 runs (75 atoms): 239 to 673 s each on 16 vCPUs (AMD EPYC, Intel Xeon).", "rev-vdW-DF2 relaxation of a slab in our DFT code (64 atoms): 17 s on 16 vCPUs (AMD EPYC).", "rev-vdW-DF2 single point on a slab in our DFT code, with a search for lower electronic states, 3 runs (64 to 75 atoms): 11 to 337 s each on 16 vCPUs (AMD EPYC).", "r²SCAN+rVV10 single point on a slab in our DFT code, with a search for lower electronic states, 2 runs (64 to 75 atoms): 62 to 277 s each on 16 vCPUs (AMD EPYC, Intel Xeon).", "optB88-vdW single point on a slab in our DFT code, with a search for lower electronic states, 2 runs (64 to 75 atoms): 23 to 30 s each on 16 vCPUs (AMD EPYC).", "RPBE single point on a slab in our DFT code, with a search for lower electronic states, 2 runs (64 to 75 atoms): 15 to 18 s each on 16 vCPUs (AMD EPYC).", "searches for saddles and their ends with a learned potential, and not DFT (75 atoms): 19 s on one shared H100.", "rev-vdW-DF2 force constants of an adsorbate by finite differences in our DFT code, 2 runs (75 atoms): 652 to 674 s each on 16 vCPUs (Intel Xeon)."]}